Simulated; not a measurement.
{"formula": "Sc2Se3", "space_group": "C2/m", "property": "point defect", "of": {"defect": "Co on Sc's site", "site": ["Sc", "4g", 0, 0.3339, 0]}, "method": {"name": "HSE06 supercell at one k-point, with the atoms held where r²SCAN left them after a search in PBEsol, and corrected for its size", "program": "VASP 6.6.1, with our DFT code for the band gap and the permittivities, and pydefect 0.10.1 for the correction", "known_error": "Twelve levels of V to Ni in five semiconductors, none an oxide or halide, lay 0.2 eV too near the valence band on average and up to 0.75."}, "notes": ["VASP then ran HSE06 on four of the defect's structures and on the perfect cell, with the atoms held. Those are the states that were stable in r²SCAN or might become so, with any other spin that lay lowest in PBEsol but that neither of the two could hold, and the hybrid hasn't tested any other charge. The valence-band top is the perfect cell's highest level, moved by r²SCAN's step from its k-point to the true top, and the gap of 1.4 eV is HSE06's by our DFT code.", "Where Co has a partly filled d or f shell, its levels are less sure, since its structures and spins come from semilocal functionals, and a hybrid too can misplace such a shell.", "An electron that might trap itself beside it wasn't sought. Only the nearest neighbours are listed, so longer bonds may be left out."], "caution": "Some of these results are doubtful; see the notes after them.", "structure": {"cell": {"a": 6.67, "b": 11.542, "c": 6.666, "beta": 109.55}, "sites": [["Sc", "2a", 0, 0, 0], ["Sc", "2d", 0, 0.5, 0.5], ["Sc", "4g", 0, 0.3339, 0], ["Se", "4i", 0.2565, 0, 0.7514], ["Se", "8j", 0.2487, 0.3362, 0.7553]], "relaxed_in": "r²SCAN", "starting_structure": "a calculated one from the Alexandria database"}, "values": {"host_band_gap_eV": 1.4, "stable_charges": [0, -1], "transition_levels": [{"charges": "0/-1", "above_valence_band_eV": 0.05, "below_conduction_band_eV": 1.35}]}, "ground_state": {"method": "r²SCAN", "program": "our DFT code", "energy_above_hull_meV_per_atom": 0, "magnetic_order": "none"}, "notes_on_the_results": {"notes": ["Charges from +4 to −2 were calculated, in a supercell of 50 atoms whose images lie 10.9 Å apart. There, at one mean-value k-point, away from Γ, VASP relaxed 39 defect structures with PBEsol, and then, with r²SCAN, the best at each charge that the defect held. A relaxation stops, often at its first step in the second functional, once it is predicted to gain under 4 meV more in the first or 8 meV in the second, and that gain is counted. One that runs out of steps may have up to 50 meV left. The size correction (after Kumagai and Oba) uses a static permittivity of 22 to 24 by axis. Of three sites it is on the one that is lowest at a charge of 0, by 0.19 and 1.00 eV in PBEsol. Its other charges were started only there, and on another site its levels may differ.", "As the Fermi level rises through the gap, the defect's charge goes from 0 to −1. (0/−1) lies 0.05 eV above the valence-band top and 1.35 eV below the conduction-band bottom. No positive state was found to be stable in the gap (though the crossing (+1/0) lies only 0.18 eV inside the valence band).", "Counting from the valence-band top, the study from r²SCAN's energies, in the same gap, has (0/−1) at 0.59 eV; (−1/−2) at 1.14 eV.", "At a charge of 0, it has 6 Se at 2.40 to 2.67 Å, where Sc had 6 Se at 2.69 to 2.74 Å. At a charge of −1, with three unpaired electrons and 91% of the atoms' spin on one Co, it has 4 Se at 2.45 to 2.55 Å, where Sc had 6 Se at 2.69 to 2.74 Å (of which 2 Se are now 3.17 Å away), and lies 0.5 Å off the site.", "At a charge of +1, HSE06 leaves a force of 0.8 eV/Å, net of any in the perfect cell, on an atom of a localised state that misses being stable by 0.18 eV, so that state might gain up to some tenths of an eV by relaxing.", "Another form of this crystal is 2 meV per atom lower, so this one may be unstable to a distortion that this supercell can't hold.", "The remaining notes are on the crystal's structure and ground state.", "At its size, the gap in r²SCAN is typically 20 to 40% too narrow, by our tests, and can be under half the real one."]}, "run_times": {"this_property": ["Our DFT code, r²SCAN single point (10 atoms, 36 k-points): 6 s on 4 vCPUs (AMD EPYC).", "Our DFT code, HSE06 single point (10 atoms, 4×4×4 k-mesh): 45 s on 16 vCPUs (AMD EPYC).", "Our DFT code, r²SCAN single point with band energies (10 atoms, 84 k-points, bands at 4 k-points): 13 s on 4 vCPUs (AMD EPYC).", "Our DFT code, r²SCAN DFPT Γ-point phonons, permittivity and Born charges with their ground state (10 atoms, 4×4×4 k-mesh, 6×6×6 k-mesh for the density and further k-points of its own for the field's response): 92 s on 16 vCPUs (AMD EPYC).", "pydefect, finite-size charge corrections, 52 runs: 2 to 4 s each on 4 vCPUs, summing to 2.3 min.", "Its runs, timed or not, include those on the perfect crystal, and the semilocal search for the defect's structures."]}}